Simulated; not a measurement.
{"formula": "Y3Cu2", "space_group": "P4/mbm", "property": "plasma frequency and Fermi velocity", "method": {"name": "r²SCAN", "program": "The DFT code and BoltzTraP2 26.3.1", "known_error": "In our tests on 28 metals, its plasma frequencies missed the measured ones by 13% in the median and were mostly too high, most of all in the magnets Fe and FeSn, at 1.7 and 2.6 times the measured."}, "notes": ["BoltzTraP2 interpolated the bands from 560 irreducible k-points. The sums over the Fermi surface are at 300 K, without spin–orbit coupling. The plasma frequency is Drude's, unscreened. All electrons are taken to have one mean free path λ, which isn't calculated. Correlations that make electrons heavier are left out."], "caution": "The crystal's structure or ground state is in some doubt; see the notes after the results.", "values": {"plasma_frequency_eV": 2.78, "rms_fermi_velocity_1e5_m_per_s": 2.69, "resistivity_times_mean_free_path_1e-16_ohm_m2": 18.4, "lowest_plasma_frequency_eV": 2.71, "highest_plasma_frequency_eV": 2.93, "resistivity_times_mean_free_path_along_best_axis_1e-16_ohm_m2": 17.1, "resistivity_times_mean_free_path_along_worst_axis_1e-16_ohm_m2": 19.2}, "structure": {"cell": {"a": 7.108, "c": 4.666}, "sites": [["Y", "2a", 0, 0, 0], ["Y", "4h", 0.169, 0.669, 0.5], ["Cu", "4g", 0.3803, 0.8803, 0]], "relaxed_in": "r²SCAN", "starting_structure": "a guess, made by putting other elements into another crystal's structure, and relaxing or resizing it with learned potentials"}, "ground_state": {"method": "r²SCAN", "program": "dft", "energy_above_hull_meV_per_atom": 43, "magnetic_order": "none"}, "notes_on_the_results": {"notes": ["The plasma frequency is 2.71 eV in the ab plane and 2.93 along c, with a root mean square of 2.78. On their own k-mesh, these sums have 0.97 states per eV and atom at the Fermi level.", "The resistivity times λ is 19.2 × 10⁻¹⁶ Ω m² in the ab plane and 17.1 along c, with a harmonic mean of 18.4.", "The remaining notes are on the crystal's structure and ground state.", "Another structure of this formula, one from Alexandria in space group Cmmm, lies 7 meV per atom below the crystal."]}, "run_times": {"this_property": ["r²SCAN single point with band energies (10 atoms, 180 k-points, bands at 42 k-points): 16 s on 4 vCPUs (Intel Xeon).", "r²SCAN single point with band energies, 6 runs (10 atoms, 180 k-points): from 7 s (bands at 225 k-points) to 25 s (bands at 320 k-points) on 16 vCPUs, summing to 90 s.", "BoltzTraP2, band interpolation and Boltzmann transport, 4 runs (10 atoms): from 2 s (7 bands, 42 irreducible k-points) to 4 s (8 bands, 560 irreducible k-points) on 4 vCPUs (Intel Xeon), summing to 11 s.", "Together these used 26 vCPU-minutes."]}}